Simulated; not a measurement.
{"material": "amorphous SiO₂/largely crystalline HfO₂ with an oxide layer of Sr, at 10.9×10¹⁴ cations/cm²", "family": "thinner and thicker dipole layers between amorphous silica and largely crystalline hafnia", "design": {"dopant": "Sr", "codopant": null, "share": 50, "cations": 12}, "added_cations_1e14_per_cm2": {"Sr": 10.88}, "method": "Learned potentials made this structure. NEP89 quenched the two films, and PET-MAD relaxed them, and then, with every mass set to 25 u, melted the middle of the stack at 5000 K, held it at 3200 K for 4.5 ps, cooled it to 1400 K in 9 ps and then to 100 K, and relaxed it. r²SCAN at 500 eV (PAW, Γ point, dipole correction) then relaxed it for up to 12 steps, towards 0.12 eV/Å. Atoms tagged 0 stayed where the potentials put them, and those tagged 2 moved as one body. The undoped stacks' and crystalline oxides' values were calculated beforehand in the DFT code, with the same PAW files. A threshold shift is the vacuum step of a blank, which is the same stack with a layer of HfO₂, less this stack's. The blank's layer has as many cations as this one. What HSE06 adds to the blank is taken from a blank with eight. No cell was tested for whether bonds still join the silica to the hafnia.", "check_against_measurements": "At this dose the method failed its check. With La, Al and Y, mean shifts from the blank were 0.37 V off, where predicting no shift gives 0.29, though the three came out in the measured order. From the stack with no layer, which wasn't the check's zero, they were 0.20 V off. The measured values were interpolated or scaled from other doses, and the other elements and quantities are unchecked at this one. Measured with Sr alone, in other stacks: the most negative of five caps of unknown dose (Kirsch et al., Applied Physics Letters, 2008), whose shifts were 0.25 to 0.6 V in size (Sivasubramani et al., VLSI Symposium 2007).", "limits": "There is no silicon channel, gate metal or fixed charge, and the layer was put at the interface by hand. The potentials have no explicit long-range electrostatics. PET-MAD's energies favour large dipoles more than r²SCAN's do, so it probably exaggerates differences between layers. The slab's free faces can set its gap. The melt's height is fixed by an assumed volume for each oxide, which the added thickness mostly repeats.", "note": "This is one small glass. Its step scatters from glass to glass by 0.6 to 1.2 V, depending on the layer, so only the mean of many is a prediction. A state's shares are as the DFT code divides it among the atoms, and another division would give other shares.", "zero_of_the_shifts": "The blank only adds HfO₂ to HfO₂, which should shift nothing, yet its vacuum step lies 0.41 ± 0.05 V from that of the stack with no layer, for an unknown cause. So the zero of these shifts is unsure by about that much, and those from the blank were mostly more negative than the measured ones.", "threshold_shift_of_all_cells_V": {"mean": -1.608, "standard_error": 0.092, "cells": 128, "mean_from_the_stack_with_no_layer": -1.198}, "r2SCAN": {"vacuum_step_hafnia_less_silica_eV": -1.924, "slab_gap_eV": 3.077, "highest_filled_state_shares": {"O": 0.94, "Si": 0.04, "Hf": 0.0, "Sr": 0.02}, "lowest_empty_state_shares": {"O": 0.4, "Si": 0.0, "Hf": 0.6, "Sr": 0.0}, "threshold_shift_V": 0.12, "largest_force_left_eV_per_angstrom": 0.103, "dopants": {"Sr": {"effective_coordination_number": 5.23, "oxygen_bond_angstrom": 2.505, "share_of_its_oxygens_on_Si": 0.56, "share_of_its_oxygens_on_Hf": 0.49}}, "Si_O_Si_bridges": 40, "oxygens_on_one_Si": 16, "O_O_bonds": 0}, "structure_from_the_learned_potentials": {"cell_angstrom": [10.5, 10.5, 31.0], "elements": "O O Si O O O O O O Si Si O Si Si Si O O O Si O O O Si O O O Si Si O O Si O O O Si O Si O O Si O O O O O Si O Si O Si Si O O Si Si Si O O O O O Si O O O O Si Si O O O O Hf Hf O Hf O O Hf O Hf O O Hf Hf O Hf O Hf O O O O O O Hf O O O O O Hf O Hf O O Hf Hf O O Hf O O O O O O O O O Hf O O O O Hf O O Hf Hf Hf O O Hf O Hf Hf O O O O O Hf O O Sr Sr O O Sr O O Sr Sr O O Sr O Sr Sr Sr O O O Sr Sr Sr O", "tags": "100001000111110101000100000111101001000111011101100111001001000100101010111212121111222121222211111122111121212122212122121122121111222222221122111111111111111111111111", "positions_angstrom": [[6.692, 3.218, 15.012], [2.27, 1.735, 8.643], [4.449, 5.534, 6.445], [8.019, 7.15, 5.453], [8.524, 3.012, 6.677], [0.018, 5.255, 10.665], [5.318, 6.712, 5.704], [0.569, 9.319, 8.893], [6.514, 10.289, 7.943], [2.1, 1.754, 10.24], [1.278, 9.279, 14.866], [5.96, 8.57, 10.117], [5.482, 7.909, 14.261], [4.135, 0.002, 14.873], [6.81, 8.898, 8.76], [7.163, 0.979, 13.594], [5.598, 1.404, 6.08], [8.342, 9.029, 9.384], [6.651, 0.181, 6.345], [6.735, 7.722, 7.65], [9.37, 0.597, 8.096], [8.077, 1.094, 15.945], [8.494, 4.187, 7.79], [1.124, 5.967, 8.568], [9.398, 8.479, 7.144], [2.342, 7.92, 7.422], [1.857, 1.486, 7.055], [10.076, 3.7, 10.362], [5.619, 10.41, 11.848], [2.684, 4.946, 10.344], [7.744, 2.066, 14.711], [7.057, 4.287, 8.49], [5.881, 2.679, 12.086], [2.818, 5.676, 6.351], [5.484, 4.293, 8.835], [0.256, 0.019, 14.534], [4.62, 2.615, 6.578], [8.17, 0.663, 5.908], [8.886, 5.684, 7.374], [9.549, 4.003, 13.127], [2.792, 9.809, 14.258], [0.641, 4.09, 13.346], [1.88, 10.378, 6.823], [5.078, 0.046, 19.572], [0.805, 2.709, 10.571], [1.445, 5.93, 10.145], [4.791, 5.529, 8.04], [3.781, 4.113, 11.212], [5.189, 4.486, 10.407], [1.972, 9.331, 8.056], [1.638, 6.504, 7.102], [9.09, 3.405, 11.614], [4.491, 1.216, 13.835], [5.778, 1.286, 12.739], [9.27, 1.555, 6.773], [6.573, 7.714, 6.031], [1.551, 7.26, 11.006], [0.367, 1.914, 6.496], [4.869, 4.063, 5.845], [7.823, 8.741, 12.157], [4.868, 2.918, 8.179], [9.285, 6.987, 6.491], [3.149, 9.836, 9.048], [1.407, 9.216, 16.47], [9.59, 3.572, 8.818], [6.321, 9.27, 5.558], [6.338, 8.946, 11.672], [9.541, 9.507, 8.4], [1.833, 0.52, 11.228], [3.066, 2.214, 6.258], [3.33, 2.557, 10.998], [0.346, 6.641, 6.1], [4.609, 4.34, 21.431], [8.478, 4.522, 21.386], [2.881, 3.462, 21.122], [3.08, 0.733, 24.01], [8.126, 2.819, 20.34], [8.33, 9.824, 23.531], [3.252, 6.959, 20.054], [6.579, 7.419, 25.545], [9.944, 1.807, 19.941], [3.301, 4.867, 16.353], [10.049, 0.653, 21.883], [6.553, 1.535, 20.021], [10.08, 5.98, 24.021], [3.076, 4.606, 25.495], [8.333, 3.316, 25.118], [4.742, 5.492, 19.674], [4.831, 8.567, 25.115], [3.104, 0.434, 21.934], [1.331, 7.096, 23.729], [4.828, 1.851, 23.724], [4.83, 7.098, 23.727], [3.078, 9.857, 25.478], [5.417, 9.446, 14.853], [8.546, 9.642, 21.386], [2.734, 8.851, 20.516], [9.992, 2.348, 18.115], [6.174, 5.324, 16.745], [9.119, 5.973, 17.136], [10.078, 7.418, 25.544], [3.08, 5.98, 24.021], [0.989, 0.44, 19.579], [1.377, 4.704, 21.406], [3.442, 7.522, 18.144], [6.586, 0.148, 21.79], [6.579, 5.983, 24.018], [4.679, 9.771, 21.362], [10.084, 2.166, 25.538], [5.048, 7.853, 20.901], [8.33, 8.57, 25.116], [10.016, 5.776, 21.887], [8.335, 4.575, 23.538], [1.334, 1.85, 23.719], [1.325, 9.822, 23.531], [7.815, 8.103, 20.451], [6.582, 9.862, 25.487], [10.324, 8.686, 21.094], [4.835, 9.823, 23.532], [10.085, 4.608, 25.496], [1.283, 10.022, 21.354], [3.08, 2.163, 25.545], [5.642, 2.754, 21.208], [3.128, 5.932, 21.93], [4.825, 4.572, 23.539], [4.829, 3.316, 25.12], [6.597, 5.534, 21.809], [6.58, 4.609, 25.489], [7.614, 6.964, 16.592], [6.5, 6.74, 19.956], [4.445, 6.283, 16.912], [8.754, 5.381, 13.286], [8.328, 7.099, 23.727], [10.082, 0.731, 24.012], [6.58, 2.169, 25.541], [1.33, 8.566, 25.116], [6.58, 0.733, 24.013], [3.082, 7.416, 25.547], [10.079, 9.86, 25.486], [8.331, 1.85, 23.725], [6.275, 7.547, 18.052], [8.095, 5.461, 19.664], [1.333, 3.315, 25.117], [1.33, 4.571, 23.536], [1.534, 5.948, 19.834], [9.96, 7.025, 19.281], [2.883, 9.942, 18.22], [4.093, 0.556, 16.369], [9.109, 2.748, 14.12], [8.496, 9.546, 14.339], [8.387, 0.314, 19.694], [8.378, 8.815, 16.664], [10.03, 0.208, 17.066], [2.204, 5.73, 14.214], [10.404, 3.428, 21.024], [3.841, 4.641, 12.722], [1.426, 1.763, 13.207], [6.934, 7.334, 14.634], [6.474, 10.174, 17.404], [8.135, 3.761, 17.593], [4.829, 2.986, 16.458], [5.318, 7.968, 12.619], [4.316, 7.079, 15.003], [6.306, 2.116, 18.171], [9.833, 7.258, 12.085], [3.145, 9.075, 11.157], [6.327, 4.755, 13.056], [0.818, 7.956, 14.055]]}, "structure_after_r2SCAN": {"cell_angstrom": [10.5, 10.5, 31.0], "elements": "O O Si O O O O O O Si Si O Si Si Si O O O Si O O O Si O O O Si Si O O Si O O O Si O Si O O Si O O O O O Si O Si O Si Si O O Si Si Si O O O O O Si O O O O Si Si O O O O Hf Hf O Hf O O Hf O Hf O O Hf Hf O Hf O Hf O O O O O O Hf O O O O O Hf O Hf O O Hf Hf O O Hf O O O O O O O O O Hf O O O O Hf O O Hf Hf Hf O O Hf O Hf Hf O O O O O Hf O O Sr Sr O O Sr O O Sr Sr O O Sr O Sr Sr Sr O O O Sr Sr Sr O", "tags": "100001000111110101000100000111101001000111011101100111001001000100101010111212121111222121222211111122111121212122212122121122121111222222221122111111111111111111111111", "positions_angstrom": [[6.678, 3.19, 14.989], [2.27, 1.735, 8.643], [4.449, 5.534, 6.445], [8.019, 7.15, 5.453], [8.524, 3.012, 6.677], [0.021, 5.21, 10.675], [5.318, 6.712, 5.704], [0.569, 9.319, 8.893], [6.514, 10.289, 7.943], [2.102, 1.733, 10.239], [1.205, 9.21, 14.858], [5.947, 8.528, 10.099], [5.384, 7.839, 14.241], [4.07, -0.044, 14.843], [6.81, 8.898, 8.76], [7.125, 0.934, 13.573], [5.598, 1.404, 6.08], [8.339, 9.033, 9.386], [6.651, 0.181, 6.345], [6.735, 7.722, 7.65], [9.37, 0.597, 8.096], [7.986, 1.03, 15.935], [8.494, 4.187, 7.79], [1.124, 5.967, 8.568], [9.398, 8.479, 7.144], [2.342, 7.92, 7.422], [1.857, 1.486, 7.055], [10.068, 3.662, 10.364], [5.578, 10.34, 11.853], [2.68, 4.943, 10.349], [7.708, 2.011, 14.695], [7.057, 4.287, 8.49], [5.857, 2.61, 12.038], [2.818, 5.676, 6.351], [5.484, 4.293, 8.835], [0.132, -0.099, 14.503], [4.62, 2.615, 6.578], [8.17, 0.663, 5.908], [8.886, 5.684, 7.374], [9.532, 3.935, 13.129], [2.703, 9.797, 14.245], [0.624, 3.998, 13.337], [1.88, 10.378, 6.823], [4.851, 0.029, 19.563], [0.773, 2.645, 10.576], [1.43, 5.908, 10.146], [4.791, 5.529, 8.04], [3.775, 4.098, 11.207], [5.186, 4.484, 10.406], [1.972, 9.331, 8.056], [1.638, 6.504, 7.102], [9.062, 3.371, 11.606], [4.46, 1.171, 13.822], [5.741, 1.231, 12.72], [9.27, 1.555, 6.773], [6.573, 7.714, 6.031], [1.51, 7.236, 11.013], [0.367, 1.914, 6.496], [4.869, 4.063, 5.845], [7.758, 8.642, 12.173], [4.868, 2.918, 8.179], [9.285, 6.987, 6.491], [3.149, 9.836, 9.048], [1.31, 9.194, 16.463], [9.59, 3.572, 8.818], [6.321, 9.27, 5.558], [6.283, 8.872, 11.668], [9.541, 9.507, 8.4], [1.849, 0.493, 11.222], [3.066, 2.214, 6.258], [3.319, 2.555, 10.98], [0.346, 6.641, 6.1], [4.335, 4.358, 21.4], [8.213, 4.517, 21.369], [2.609, 3.492, 21.082], [2.799, 0.732, 23.988], [7.878, 2.791, 20.368], [8.049, 9.823, 23.509], [2.995, 6.973, 20.009], [6.298, 7.418, 25.522], [9.692, 1.804, 19.921], [3.163, 4.832, 16.36], [9.786, 0.666, 21.855], [6.298, 1.541, 19.998], [9.798, 5.979, 23.999], [2.795, 4.605, 25.473], [8.052, 3.315, 25.096], [4.487, 5.5, 19.64], [4.55, 8.566, 25.093], [2.832, 0.432, 21.908], [1.05, 7.095, 23.707], [4.547, 1.85, 23.702], [4.549, 7.098, 23.704], [2.797, 9.856, 25.456], [5.342, 9.388, 14.809], [8.276, 9.656, 21.369], [2.475, 8.857, 20.484], [9.774, 2.316, 18.098], [6.01, 5.283, 16.739], [8.934, 5.924, 17.131], [9.797, 7.418, 25.522], [2.799, 5.978, 23.999], [0.734, 0.416, 19.543], [1.11, 4.732, 21.375], [3.25, 7.53, 18.123], [6.314, 0.172, 21.784], [6.298, 5.982, 23.996], [4.415, 9.769, 21.349], [9.803, 2.165, 25.516], [4.781, 7.859, 20.881], [8.049, 8.569, 25.094], [9.738, 5.778, 21.87], [8.054, 4.574, 23.516], [1.053, 1.849, 23.697], [1.044, 9.821, 23.509], [7.541, 8.118, 20.445], [6.301, 9.861, 25.465], [10.049, 8.698, 21.088], [4.554, 9.822, 23.51], [9.804, 4.607, 25.473], [1.022, 10.018, 21.322], [2.799, 2.162, 25.522], [5.355, 2.774, 21.142], [2.853, 5.953, 21.906], [4.544, 4.571, 23.517], [4.548, 3.314, 25.097], [6.327, 5.548, 21.794], [6.299, 4.608, 25.467], [7.437, 6.907, 16.588], [6.244, 6.739, 19.959], [4.282, 6.249, 16.943], [8.75, 5.318, 13.307], [8.047, 7.098, 23.705], [9.801, 0.73, 23.989], [6.299, 2.168, 25.518], [1.049, 8.565, 25.094], [6.299, 0.732, 23.99], [2.801, 7.415, 25.525], [9.798, 9.859, 25.464], [8.05, 1.849, 23.702], [6.074, 7.502, 18.034], [7.826, 5.449, 19.655], [1.052, 3.314, 25.095], [1.049, 4.57, 23.514], [1.266, 5.981, 19.809], [9.686, 7.031, 19.269], [2.738, 9.97, 18.209], [4.019, 0.504, 16.343], [9.089, 2.663, 14.106], [8.369, 9.466, 14.363], [8.122, 0.305, 19.668], [8.236, 8.746, 16.707], [9.913, 0.149, 17.074], [2.164, 5.665, 14.18], [10.15, 3.462, 20.945], [3.855, 4.624, 12.718], [1.251, 1.636, 13.179], [6.834, 7.249, 14.61], [6.352, 10.136, 17.426], [7.949, 3.726, 17.552], [4.72, 2.962, 16.355], [5.238, 7.896, 12.596], [4.218, 7.051, 15.023], [6.11, 2.095, 18.139], [9.812, 7.196, 12.118], [3.122, 9.028, 11.139], [6.35, 4.694, 12.978], [0.819, 7.856, 14.066]]}, "run_times": ["melt and quench of 2 cells with the learned potential PET-MAD, 64 runs (168 atoms): 3,206 to 5,577 s each on 4 vCPUs (AMD EPYC, Intel Xeon).", "r²SCAN relaxation, 128 runs (168 atoms): 98 to 1,326 s each on 16 vCPUs (AMD EPYC, Intel Xeon).", "HSE06 single point, 4 runs (168 atoms): 426 to 1,154 s each on 16 vCPUs (AMD EPYC, Intel Xeon)."]}